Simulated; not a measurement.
{"formula": "Ag2Br3Cl", "space_group": "Pm", "property": "orbital make-up of the electronic states", "method": {"name": "r²SCAN+rVV10, with Löwdin's projections of the states", "program": "our DFT code", "known_error": "In our tests on 61 crystals, our DFT code and VASP agreed within 0.05 eV on a centre and 1 point on a share nine times in ten, but another choice of orbitals often changes a share by 10 to 60% of itself, and typically moves a centre by 0.1 eV, or by 0.3 for an early metal's d and 0.7 for a metal's p."}, "notes": ["Our DFT code projects the states on free atoms' orbitals, made orthogonal by Löwdin's method, and our own script averages over energy, so counts and shares are approximate.", "A shell's centre is the mean energy of the middle 80% of its filled states, over all its element's atoms, and its marks are the means around their 10% and 90% points. Its count includes its share of the bonds, so a formally empty shell has one too.", "Energies are from the Fermi level, and states are counted down to −12 eV, or −17 for Br 4p and Cl 3p. A shell may have gaps between its marks, so its centre is a mean and needn't be a level. Weight in a distant band can pull a mark far out, and the centre too.", "Densities of states are of both spins, and are converged to about 5%, except beside narrow peaks and in dips. Those at the Fermi level are averaged over about 0.1 eV, so beside a steep edge they take in its tail.", "The rest of the states lies in shells that aren't named, such as most elements' outer s, or in no orbital, as between the atoms. Most metals' empty p shells aren't projected on, so their neighbours' counts and shares take in part of that weight.", "These states are calculated without spin–orbit coupling, which would split Br 4p.", "The remaining notes are on the crystal's structure and ground state.", "Without a U, r²SCAN+rVV10 can turn an insulating oxide or halide with moments into a metal.", "r²SCAN+rVV10 can give a metal moments that are too large, or that the real one lacks, and can choose the wrong order."], "structure": {"cell": {"a": 6.873, "b": 3.698, "c": 6.961, "beta": 116.49}, "sites": [["Ag", "1a", 0, 0, 0], ["Ag", "1b", 0.4908, 0.5, 0.4954], ["Br", "1a", 0.2324, 0, 0.5074], ["Br", "1a", 0.753, 0, 0.4914], ["Br", "1b", 0.7351, 0.5, 1.0018], ["Cl", "1b", 0.246, 0.5, 0.0053]], "relaxed_in": "r²SCAN+rVV10", "starting_structure": "a calculated one from the Open Quantum Materials Database"}, "values": {"filled_shells": {"Ag 4d": {"electrons_per_atom": 9.6, "centre_eV": -3.59, "lower_mark_eV": -4.9, "upper_mark_eV": -1.7}, "Br 4p": {"electrons_per_atom": 5.3, "centre_eV": -2.58, "lower_mark_eV": -4.8, "upper_mark_eV": -0.8}, "Cl 3p": {"electrons_per_atom": 5.5, "centre_eV": -2.86, "lower_mark_eV": -4.9, "upper_mark_eV": -1.1}}, "states_at_the_fermi_level_per_eV_per_atom": 0.47, "mean_states_per_eV_per_atom_in_ranges_from_the_fermi_level": {"−1.5 to 0 eV": 0.78, "−0.3 to 0 eV": 0.35, "0 to 0.3 eV": 0.72, "0 to 1.5 eV": 0.22}, "shares_at_the_fermi_level_percent": {"Br 4p": 60, "Ag 4d": 28, "Cl 3p": 10, "the rest": 2}, "states_at_the_fermi_level_per_eV_per_atom_of_its_element": {"Ag 4d": 0.4, "Br 4p": 0.57, "Cl 3p": 0.29}}, "ground_state": {"method": "r²SCAN+rVV10", "program": "our DFT code", "energy_above_hull_meV_per_atom": 21, "magnetic_order": "antiferromagnetic"}, "notes_on_the_results": {"notes": ["Within 1.5 eV of the Fermi level the density of states, per eV and atom and averaged over about 0.1 eV, is highest (1.39) at −1.05 eV. Within 1.5 eV of the Fermi level it is lowest (0.000) at the upper end of that range."]}, "run_times": {"this_property": ["Our DFT code, r²SCAN+rVV10 single point with density of states, 2 runs (12 atoms, 972-point k-mesh for the density of states, spin-polarised): 2.7 min (150 k-points) and 5.7 min (600 k-points) on 16 vCPUs (Intel Xeon)."]}}